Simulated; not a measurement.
{"formula": "KLiZnO2", "space_group": "C2/m", "property": "electric field gradients and quadrupole couplings", "method": {"name": "r²SCAN", "program": "dft", "known_error": "In our tests on 74 crystals, 83 quadrupole couplings of various elements lay typically 10% from the measured ones, and within 25% four times in five, though small ones can be far off."}, "notes": ["The gradients are for atoms at rest. Vzz is the tensor's principal value of largest size. A coupling is the size of eQVzz/h, for the isotope's tabulated quadrupole moment Q (Stone, IAEA, INDC(NDS)-0833, 2021). A site's number counts its element's sites in the structure's order.", "The remaining notes are on the crystal's structure and ground state.", "The gap in r²SCAN is typically 20 to 30% too narrow, by our tests."], "caution": "Some of these results are doubtful; see the notes after them.", "values": {"sites": {"K": {"Vzz_1e21_V_per_m2": -1.82, "asymmetry": 0.24, "isotope": "39K", "quadrupole_coupling_size_MHz": 2.65, "highest_NQR_line_MHz": 1.34}, "Li": {"Vzz_1e21_V_per_m2": -0.094, "asymmetry": 0.85, "isotope": "7Li", "quadrupole_coupling_size_MHz": 0.091, "highest_NQR_line_MHz": 0.051}, "Zn": {"Vzz_1e21_V_per_m2": 6.99, "asymmetry": 0.06, "Vzz_axis": "towards a neighbouring O", "isotope": "67Zn", "quadrupole_coupling_size_MHz": 20.6, "highest_NQR_line_MHz": 6.18}, "O1": {"Vzz_1e21_V_per_m2": -5.13, "asymmetry": 0.3, "isotope": "17O", "quadrupole_coupling_size_MHz": 3.18, "highest_NQR_line_MHz": 0.937}, "O2": {"Vzz_1e21_V_per_m2": 5.47, "asymmetry": 0.45, "isotope": "17O", "quadrupole_coupling_size_MHz": 3.39, "highest_NQR_line_MHz": 0.98}}}, "structure": {"cell": {"a": 10.758, "b": 3.331, "c": 8.196, "beta": 120.06}, "sites": [["K", "4i", 0.163, 0, 0.1305], ["Li", "4i", 0.3411, 0, 0.555], ["Zn", "4i", 0.0441, 0, 0.6827], ["O", "4i", 0.1617, 0, 0.5616], ["O", "4i", 0.4626, 0, 0.1946]], "relaxed_in": "r²SCAN", "starting_structure": "a calculated one from the Materials Project"}, "ground_state": {"method": "r²SCAN", "program": "dft", "energy_above_hull_meV_per_atom": 0, "magnetic_order": "none"}, "notes_on_the_results": {"notes": ["Where the asymmetry is near 1, Vzz's sign and axis say little."]}, "run_times": {"this_property": ["r²SCAN single point with electric field gradients (10 atoms, 300 k-points): 13 s on 4 vCPUs (AMD EPYC)."]}}